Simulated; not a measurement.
{"formula": "RhPd6Pt5", "space_group": "Immm", "property": "magnetic ordering temperature, exchange couplings and magnons", "method": {"name": "r²SCAN linear response, with a classical Monte Carlo", "program": "The DFT code and UppASD 6.0.2"}, "notes": ["The spins are turned slightly, with all the electrons free to relax, and the energy is mapped on E = −Σ J e·e over pairs of unit vectors, so a positive J favours parallel spins.", "The Curie–Weiss temperature is much rougher than an ordering temperature, and can have the wrong sign where couplings compete.", "A coupling's neighbours are the number of such pairs that an atom of its first site has, on average.", "An element's sites are numbered as they come in the structure.", "The values leave out spin–orbit coupling.", "The remaining notes are on the crystal's structure and ground state.", "The magnetic orders were compared without spin–orbit coupling, which is strong on Rh, and can change which is lowest.", "r²SCAN can give a metal moments that are too large, or that the real one lacks, and can choose the wrong order."], "caution": "Some of these results are doubtful; see the notes after them.", "values": {"curie_temperature_K": 376, "mean_field_temperature_K": 533, "curie_weiss_temperature_K": 460, "model_keeps_the_order": true, "magnon_bandwidth_meV": 898, "spin_wave_stiffness_meV_Å2": 526, "exchange_stiffness_pJ_per_m": 6.5, "mean_spins_with_what_they_induce_μB": {"Rh": 1.27, "Pd1": 0.4, "Pd2": 0.38, "Pt1": 0.33, "Pt2": 0.38, "Pt3": 0.44}, "chief_couplings": [{"pair": "Pt1–Pt2", "distance_Å": 2.74, "neighbours": 4, "J_meV": 6.8}, {"pair": "Pd1–Pt3", "distance_Å": 2.74, "neighbours": 2, "J_meV": 13.2}, {"pair": "Rh–Pt3", "distance_Å": 2.75, "neighbours": 4, "J_meV": 19.5}, {"pair": "Rh–Pd1", "distance_Å": 2.75, "neighbours": 4, "J_meV": 24.8}, {"pair": "Pd1–Pd2", "distance_Å": 2.75, "neighbours": 4, "J_meV": 1.9}, {"pair": "Rh–Pd2", "distance_Å": 2.76, "neighbours": 4, "J_meV": 20.7}, {"pair": "Pd2–Pt3", "distance_Å": 2.76, "neighbours": 2, "J_meV": 11.7}, {"pair": "Pd2–Pt1", "distance_Å": 2.78, "neighbours": 1, "J_meV": 8.2}, {"pair": "Pd2–Pt2", "distance_Å": 2.78, "neighbours": 3, "J_meV": 9.0}, {"pair": "Pd1–Pt2", "distance_Å": 2.79, "neighbours": 2, "J_meV": 10.6}]}, "structure": {"cell": {"a": 3.898, "b": 7.898, "c": 11.705}, "sites": [["Rh", "2a", 0, 0, 0], ["Pd", "4h", 0, 0.2541, 0.5], ["Pd", "8l", 0, 0.2482, 0.1662], ["Pt", "2d", 0.5, 0, 0.5], ["Pt", "4i", 0, 0, 0.3349], ["Pt", "4j", 0.5, 0, 0.1657]], "relaxed_in": "r²SCAN", "starting_structure": "a calculated one from the Alexandria database"}, "ground_state": {"method": "r²SCAN", "program": "dft", "energy_above_hull_meV_per_atom": 21, "magnetic_order": "ferromagnetic"}, "notes_on_the_results": {"notes": ["In this calculation it is a metal.", "All of one atom's couplings add up to: Rh +237, Pd1 +126, Pd2 +116, Pt1 +79.2, Pt2 +104, Pt3 +144 meV. The model fades them out between 12 and 24 Å, and each sum is of the faded ones, though the chief couplings are given whole.", "In the model this order is stable against every small turn, so no spiral, canting or other order lies lower.", "Pairs with the small moments of Pd1, Pd2, Pt1, Pt2 and Pt3 carry 99% of the couplings. Such moments change their size as they turn, which the model leaves out, so the temperatures are rough.", "The magnons are from linear spin-wave theory without anisotropy. The higher magnons would be broadened by the electrons' spin flips.", "The response is on a k-mesh of 675 points, with a smearing of 0.1 eV.", "A metal's distant couplings converge slowly. In our test on 142 metals of up to 16 atoms, by the force theorem, a k-mesh 1.5 times as fine, with the couplings faded out by 36 Å, changed the mean-field temperature by a median 1%. It changed those stiffnesses and magnon speeds that we would give as values by a median 3%, and one in ten by over 14%, and it reversed the order's stability against small turns in 9 of the metals."]}, "run_times": {"this_property": ["r²SCAN single point (12 atoms, 96 k-points, spin-polarised, light settings): 26 s on 4 vCPUs (Intel Xeon).", "r²SCAN single point with exchange couplings (12 atoms, 675 k-points, spin-polarised): 55 min on 16 vCPUs (Intel Xeon).", "UppASD, classical Heisenberg Monte Carlo temperature scan with the model's ground state and spin waves (12 spins and 23,252 couplings per cell, supercells of some thousands of spins): 16 min on 4 vCPUs (AMD EPYC).", "Together these used 16 vCPU-hours."]}}